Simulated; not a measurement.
{"formula": "MgSnF4", "space_group": "P-1", "property": "relaxed structure and formation energy", "method": {"name": "r²SCAN", "program": "dft", "known_error": "On oxides and halides in our tests, it missed measured formation enthalpies by 0.07 eV per atom and volumes by 1% on average. Its competing phases and elements may have used any of our builds. Put on one zero, their energies agreed within 0.13 meV per atom in nine of ten, but about one magnetic run in fifty ended in another state."}, "notes": ["A learned potential took the relaxation's first steps, and DFT finished it. No distortion of lower symmetry was looked for, except any that an order of spins or orbitals brings, so the crystal may be unstable against one.", "The values with spin–orbit coupling rest on a further run, with no atom moved. All the others leave it out.", "The hull is built from a list of measured and predicted phases of these elements, in the same method. Most of those were relaxed by a learned potential and then loosely by DFT, which in a few left the potential's cell as it was.", "A label such as Mg1 counts that element's sites, in the structure's order.", "The formation energy is relative to hcp Mg, grey Sn and F₂ molecules.", "The gap of a halide in r²SCAN is typically 25 to 35% too narrow, by our tests."], "structure": {"cell": {"a": 4.967, "b": 5.423, "c": 6.6, "alpha": 73.39, "beta": 71.06, "gamma": 89.87}, "sites": [["Mg", "1a", 0, 0, 0], ["Mg", "1e", 0.5, 0.5, 0], ["Sn", "2i", 0.231, 0.7337, 0.5722], ["F", "2i", 0.0183, 0.9669, 0.3066], ["F", "2i", 0.1864, 0.4475, 0.298], ["F", "2i", 0.2425, 0.3382, 0.8856], ["F", "2i", 0.3367, 0.8193, 0.8846]], "relaxed_in": "r²SCAN", "before_relaxation": {"source": "a calculated one from the Alexandria database", "space_group": "P-1", "cell": {"a": 5.064, "b": 5.533, "c": 6.647, "alpha": 73.57, "beta": 70.99, "gamma": 89.75}, "sites": [["Mg", "1a", 0, 0, 0], ["Mg", "1e", 0.5, 0.5, 0], ["Sn", "2i", 0.2279, 0.7308, 0.5677], ["F", "2i", 0.0227, 0.9674, 0.3051], ["F", "2i", 0.1924, 0.4499, 0.3016], ["F", "2i", 0.2495, 0.3333, 0.8821], ["F", "2i", 0.3332, 0.8154, 0.8832]]}}, "values": {"formation_energy_eV_per_atom": -3.093, "energy_above_hull_meV_per_atom": 27, "cohesive_energy_eV_per_atom": 4.51, "band_gap_eV": 4.05, "gap_is_direct": false, "least_direct_gap_eV": 4.21, "density_g_per_cm3": 4.54, "volume_Å3_per_atom": 13.36, "magnetic_order": "none", "formation_energy_with_spin_orbit_eV_per_atom": -3.088, "band_gap_with_spin_orbit_eV": 4.02, "least_direct_gap_with_spin_orbit_eV": 4.17, "dimensions_of_bonding": 3, "is_polar": false, "nearest_neighbours_Å": {"Mg–F": 1.97, "Sn–F": 2.09}, "neighbours": {"Mg1 and Mg2": "6 F at 1.97 to 2.02 Å [MgF₆ octahedron, angles 80 to 100°]", "Sn": "6 F at 2.09 to 2.76 Å", "F1": "1 Mg at 2.01 Å and 2 Sn at 2.21 and 2.39 Å", "F2": "1 Mg at 2.02 Å and 2 Sn at 2.09 and 2.76 Å", "F3 and F4": "2 Mg at 1.97 to 2.00 Å (134 to 137° apart) and 1 Sn at 2.45 to 2.53 Å"}, "shortest_distances_of_other_pairs_Å": {"Mg–Sn": 3.41, "Sn–Sn": 3.63, "Mg–Mg": 3.67}, "lowest_mixture_of_other_formulas": [{"formula": "MgF2", "space_group": "P4_2/mnm", "share_of_atoms": 0.5, "formation_energy_eV_per_atom": -3.835, "structure_is_from": "the Materials Project"}, {"formula": "SnF2", "space_group": "Pbcn", "share_of_atoms": 0.5, "formation_energy_eV_per_atom": -2.406, "structure_is_from": "our own calculations"}], "energy_above_that_mixture_meV_per_atom": 27}, "notes_on_the_results": {"notes": ["Through its 6 F, each Mg shares edges with 2 Sn, and corners with 4 Mg (Mg–F–Mg 134 to 137°) and 4 Sn. Through its 6 F, Sn shares edges with 2 Mg and 2 Sn, and corners with 4 Mg.", "The SnF₂ in the mixture lies 4 meV per atom below a measured form, which is in space group C2/c (COD 1523455).", "Learned potentials relaxed some other structures of this formula and put them higher, and DFT didn't calculate them, so one may still be lower. The nearest is in space group C2, and is estimated to lie about 20 meV per atom higher.", "The relaxed crystal is itself among the listed phases, one from Alexandria.", "No moments survive from a start with parallel spins.", "The band gap is indirect, from Γ to a point near k = (−0.4, 0.3, 0.31). The least direct gap lies at Γ. Here k is in the reciprocal axes of the conventional cell."]}, "run_times": {"relaxation_and_ground_state": ["The learned potential PET-MAD, first guess at the structure, which DFT may not use (12 atoms): 12 s on 4 vCPUs (AMD EPYC).", "r²SCAN single point, 2 runs (12 atoms): 8 s (36 k-points) and 14 s (60 k-points, spin-polarised) on 4 vCPUs (AMD EPYC).", "r²SCAN single point (12 atoms, 280 k-points): 10 s on 16 vCPUs (AMD EPYC).", "r²SCAN relaxation (12 atoms, 60 k-points, 7 steps): 7 s on 16 vCPUs (AMD EPYC).", "r²SCAN single point with band energies (12 atoms, 60 k-points, bands at 203 k-points): 11 s on 16 vCPUs (AMD EPYC).", "r²SCAN single point with band energies, 2 runs (12 atoms, 60 k-points): 10 s (bands at 36 k-points) and 10 s (bands at 15 k-points) on 4 vCPUs (AMD EPYC).", "r²SCAN+SOC single point with band energies (12 atoms, 36 k-points, bands at 15 k-points): 8 s on 16 vCPUs (AMD EPYC).", "Together these used 13 vCPU-minutes."]}}